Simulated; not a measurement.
{"formula": "Ti4Nb4Ru", "space_group": "Fmmm", "property": "relaxed structure and formation energy", "method": {"name": "r²SCAN", "program": "dft", "known_error": "On alloys and other crystals with few anions or none in our tests, it missed measured formation enthalpies by 0.05 eV per atom and volumes by 1.5% on average. Its competing phases and elements may have used any of our builds. Put on one zero, their energies agreed within 0.13 meV per atom in nine of ten, but about one magnetic run in fifty ended in another state."}, "notes": ["A learned potential took the relaxation's first steps, and DFT finished it. No distortion of lower symmetry was looked for, except any that an order of spins or orbitals brings, so the crystal may be unstable against one.", "The hull is built from a list of measured and predicted phases of these elements, in the same method. Most of those were relaxed by a learned potential and then loosely by DFT, which in a few left the potential's cell as it was.", "In our tests the cohesive energies of 22 transition metals missed by 0.4 eV per atom on average, and a compound carries its elements' errors in proportion.", "The states at the Fermi level are averaged over about 0.1 eV.", "A label such as Ti1 counts that element's sites, in the structure's order.", "The formation energy is relative to ω-Ti (lower in r²SCAN than its usual form), bcc Nb and hcp Ru.", "Our list of phases has no other structure of this formula, so none was compared."], "structure": {"cell": {"a": 4.437, "b": 9.833, "c": 13.946}, "sites": [["Ti", "8h", 0, 0.3482, 0], ["Ti", "8i", 0, 0, 0.3245], ["Nb", "16m", 0, 0.169, 0.1602], ["Ru", "4a", 0, 0, 0]], "relaxed_in": "r²SCAN", "before_relaxation": {"source": "a calculated one from the Alexandria database", "space_group": "Fmmm", "cell": {"a": 4.473, "b": 9.843, "c": 13.949}, "sites": [["Ti", "8h", 0, 0.3474, 0], ["Ti", "8i", 0, 0, 0.3251], ["Nb", "16m", 0, 0.1689, 0.1606], ["Ru", "4a", 0, 0, 0]]}}, "values": {"formation_energy_eV_per_atom": -0.142, "energy_above_hull_meV_per_atom": 51, "cohesive_energy_eV_per_atom": 5.78, "band_gap_eV": 0.0, "states_at_fermi_level_per_eV_per_atom": 1.22, "unenhanced_sommerfeld_coefficient_mJ_per_K2_per_mol_of_atoms": 2.88, "density_g_per_cm3": 7.25, "volume_Å3_per_atom": 16.9, "magnetic_order": "none", "dimensions_of_bonding": 3, "is_polar": false, "nearest_neighbours_Å": {"Ti–Ru": 2.67, "Nb–Nb": 2.73, "Ti–Nb": 2.78}, "neighbours": {"Ti1": "2 Ru at 2.67 Å, 6 Nb (2 at 2.85 and 4 at 3.15 Å) and 5 Ti (2 at 2.87, 2 at 2.94 and 1 at 2.99 Å)", "Ti2": "8 Nb (4 at 2.78, 2 at 2.83 and 2 at 3.26 Å), 4 Ti (2 at 2.87 and 2 at 3.04 Å) and 2 Ru at 3.30 Å", "Nb": "6 Nb at 2.73 to 3.35 Å, 7 Ti at 2.78 to 3.26 Å and 1 Ru at 2.78 Å", "Ru": "8 Ti (4 at 2.67 and 4 at 3.30 Å) and 4 Nb at 2.78 Å"}, "lowest_mixture_of_other_formulas": [{"formula": "Ti4Ru", "space_group": "R-3m", "share_of_atoms": 0.556, "formation_energy_eV_per_atom": -0.348, "structure_is_by_analogy": true}, {"formula": "Nb", "share_of_atoms": 0.444}], "energy_above_that_mixture_meV_per_atom": 51}, "notes_on_the_results": {"notes": ["No lower state came from starting with parallel or opposed spins."]}, "run_times": {"relaxation_and_ground_state": ["The learned potential PET-MAD, first guess at the structure, which DFT may not use (9 atoms): 10 s on 4 vCPUs (AMD EPYC).", "r²SCAN single point, 13 runs (9 atoms): from 12 s (240 k-points, light settings) to 27 s (240 k-points, spin-polarised, light settings) on 4 vCPUs, summing to 4.9 min.", "r²SCAN single point, 7 runs (spin-polarised, light settings): from 14 s to 25 s (both of those: 18 atoms, 120 k-points) on 16 vCPUs (AMD EPYC), summing to 2.2 min.", "r²SCAN relaxation (9 atoms, 324 k-points, 7 steps): 13 s on 16 vCPUs (AMD EPYC).", "r²SCAN single point with band energies (9 atoms, 324 k-points, bands at 259 k-points): 13 s on 16 vCPUs (AMD EPYC).", "Together these used 62 vCPU-minutes."]}}